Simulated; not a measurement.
{"material": "La(001) on V-ended V₃Si(111) (A15 structure)", "family": "metal films on silicides and a germanide", "design": {"metal": "La(001)", "substrate": "V3Si(111):V"}, "interface": "La(001) on V-ended V₃Si(111) (A15 structure)", "metal_structure": "fcc", "model": "A clean film on a clean face, at 0 K. It is strained to a common cell with at least six of its atoms to a layer, and never to a smaller one or a multiple of that, even where the two lattices match, so it usually meets the face at many different sites. The work of adhesion is the work to part them, or twice the metal's surface energy if that is less. The contact angle follows from it by the Young–Dupré equation.", "method": "r²SCAN+rVV10 with PAW at 450 eV, in the DFT code. The learned potential PET-MAD searched for the face's reconstruction and the film's placing, and DFT relaxed the lowest that it found, with the ceramic's lower half held and the film's outer layers rigid. There is no dipole correction. Each material's crystal and surface energy, and an insulator's band edges, were calculated once beforehand, and aren't among this design's timed runs.", "check_against_measurements": {"summary": "No measurement of wetting was found for these crystals, so the values are unchecked. On insulating oxides and halides, the same method's changes were 0.73 J/m² off, against 0.84 for predicting none.", "properties": {}}, "warnings": ["This face's ending names its highest atoms, or an ionic crystal's highest cation, which needn't make up its whole outer plane.", "To fit the cell, the film is strained by over 7% in one direction, far more than a thick film would hold. The work to part is that strained film's, while the metal's surface energy, which sets the contact angle and caps the work of adhesion, is the unstrained one."], "caution": "Some of these results are doubtful; see the notes after them.", "work_of_adhesion_J_per_m2": 1.68, "work_to_part_J_per_m2": 2.61, "work_to_part_before_sides_relax_J_per_m2": 3.03, "work_to_part_by_PET_MAD_J_per_m2": 2.36, "given_back_as_sides_relax_J_per_m2": {"film": 0.3, "ceramic": 0.13}, "contact_angle_degrees": 0, "metal_surface_energy_J_per_m2": 0.84, "ceramic_surface_energy_mean_of_both_faces_J_per_m2": 2.97, "first_layer_above_highest_ceramic_atom_angstrom": 1.94, "first_layer_to_nearest_ceramic_atom": {"La–V": {"least_angstrom": 2.68, "mean_angstrom": 2.95, "film_atoms": 8, "film_atoms_near_the_least": 5, "near_means_within_angstrom": 0.35}, "La–Si": {"least_angstrom": 3.0, "mean_angstrom": 3.81, "film_atoms": 8, "film_atoms_near_the_least": 3, "near_means_within_angstrom": 0.35}}, "in_the_top_angstrom_of_a_cell_of_the_bare_face": "3 V and 1 Si", "area_angstrom2": 113.2, "film_principal_strains": [0.0931, -0.0533], "angle_as_laid_between_film_shortest_in_plane_bond_and_face_shortest_repeat_degrees": 10.9, "k_mesh": [3, 3, 1], "crystals": ["V₃Si is indexed in Pm-3n, with a = 4.668 Å, as DFT relaxed it. It started from the Crystallography Open Database's entry 2300555, which PET-MAD relaxed first."], "structure_relaxed_by_PET_MAD": {"cell_angstrom": [[0.0, 11.435, 0.0], [-9.903, -5.718, 0.0], [0.0, 0.0, 30.685]], "elements": ["V", "V", "V", "V", "V", "V", "V", "V", "V", "Si", "Si", "Si", "V", "V", "V", "V", "V", "V", "V", "V", "V", "Si", "Si", "Si", "V", "V", "V", "V", "V", "V", "V", "V", "V", "Si", "Si", "Si", "V", "V", "V", "V", "V", "V", "V", "V", "V", "Si", "Si", "Si", "V", "V", "V", "V", "V", "V", "V", "V", "V", "Si", "Si", "Si", "V", "V", "V", "V", "V", "V", "V", "V", "V", "Si", "Si", "Si", "V", "V", "V", "V", "V", "V", "V", "V", "V", "Si", "Si", "Si", "V", "V", "V", "V", "V", "V", "V", "V", "V", "Si", "Si", "Si", "La", "La", "La", "La", "La", "La", "La", "La", "La", "La", "La", "La", "La", "La", "La", "La", "La", "La", "La", "La", "La", "La", "La", "La", "La", "La", "La", "La", "La", "La", "La", "La"], "positions_angstrom": [[-2.67, 8.034, 15.297], [-6.295, 2.396, 15.53], [-9.267, -3.209, 15.415], [-4.812, -1.775, 15.338], [-8.022, 4.241, 15.542], [-1.628, 3.926, 15.387], [-2.349, -0.714, 15.318], [-5.599, 4.925, 15.456], [-8.952, -0.512, 15.274], [-6.56, 0.012, 14.594], [-9.872, 5.79, 14.679], [-3.303, 5.662, 14.557], [-0.868, 9.038, 14.111], [-4.209, 3.256, 14.115], [-7.486, -2.413, 14.175], [-8.271, 2.006, 14.114], [-1.688, 1.998, 14.19], [-4.962, 7.66, 14.14], [-0.757, 6.176, 14.212], [-4.063, 0.438, 14.102], [-7.339, 6.178, 14.088], [-3.302, 9.514, 13.316], [-6.611, 3.813, 13.398], [-9.919, -1.894, 13.358], [-5.784, -1.467, 12.73], [-9.087, 4.3, 12.772], [-2.479, 4.235, 12.713], [-1.661, 0.037, 12.772], [-4.984, 5.733, 12.727], [-8.273, 0.026, 12.727], [-2.421, 7.134, 12.729], [-5.753, 1.447, 12.736], [-9.056, -4.254, 12.739], [-9.898, 1.915, 12.081], [-3.301, 1.9, 12.077], [-6.606, 7.63, 12.073], [-4.125, -0.456, 11.379], [-7.43, 5.256, 11.392], [-0.824, 5.258, 11.382], [-1.627, 9.525, 11.376], [-4.945, 3.793, 11.389], [-8.243, -1.907, 11.384], [-4.142, 8.082, 11.374], [-7.442, 2.388, 11.394], [-0.836, 2.378, 11.388], [-6.602, 0.003, 10.71], [-0.002, 0.004, 10.715], [-3.303, 5.712, 10.708], [-9.078, 0.476, 10.025], [-2.476, 0.476, 10.025], [-5.777, 6.194, 10.025], [-1.65, 7.624, 10.025], [-4.952, 1.906, 10.025], [-8.253, -3.812, 10.025], [-9.078, 3.335, 10.025], [-2.476, 3.335, 10.025], [-5.777, -2.382, 10.025], [-3.301, -1.906, 9.377], [-6.602, 3.812, 9.377], [-0.0, 3.812, 9.377], [-4.148, 7.191, 8.697], [-7.45, 1.474, 8.697], [-0.848, 1.474, 8.697], [-4.902, -0.002, 8.696], [-8.204, 5.715, 8.696], [-1.602, 5.715, 8.696], [-0.852, 9.965, 8.696], [-4.154, 4.247, 8.696], [-7.455, -1.47, 8.696], [0.0, 7.624, 8.047], [-3.301, 1.906, 8.047], [-6.602, -3.812, 8.047], [-2.395, 8.101, 7.311], [-5.696, 2.384, 7.311], [-8.997, -3.334, 7.311], [-4.992, -1.976, 7.311], [-8.293, 3.741, 7.311], [-1.69, 3.741, 7.311], [-2.518, -0.406, 7.31], [-5.819, 5.311, 7.31], [-9.12, -0.406, 7.31], [-6.602, 0.0, 6.842], [-0.0, 0.0, 6.842], [-3.302, 5.718, 6.842], [-0.715, 9.152, 6.089], [-4.016, 3.434, 6.089], [-7.317, -2.283, 6.089], [-8.223, 1.762, 6.089], [-1.621, 1.762, 6.089], [-4.922, 7.479, 6.089], [-0.966, 6.241, 6.088], [-4.267, 0.524, 6.088], [-7.568, 6.241, 6.088], [-3.302, -1.906, 5.5], [-6.603, 3.812, 5.5], [-0.001, 3.812, 5.5], [-12.981, 3.791, 17.958], [-6.849, 10.546, 17.467], [-6.789, 7.208, 17.002], [-10.71, 6.792, 17.489], [-13.968, 7.515, 16.97], [-10.128, 10.436, 18.022], [-13.285, 0.241, 17.555], [-9.709, 2.517, 16.935], [-11.234, 1.657, 20.226], [-15.159, 2.283, 20.12], [-6.244, 4.261, 18.795], [-9.616, 4.825, 19.784], [-13.654, 6.176, 20.068], [-8.484, 8.404, 20.039], [-12.511, 9.22, 19.98], [-7.51, 12.625, 19.758], [-12.421, 3.685, 22.57], [-6.231, 10.117, 22.57], [-7.469, 6.544, 22.57], [-11.183, 7.258, 22.57], [-14.896, 7.973, 22.57], [-9.945, 10.832, 22.57], [-13.658, 0.111, 22.57], [-8.707, 2.97, 22.57], [-11.183, 1.541, 25.185], [-14.896, 2.256, 25.185], [-6.231, 4.4, 25.185], [-9.945, 5.114, 25.185], [-13.658, 5.829, 25.185], [-8.707, 8.688, 25.185], [-12.42, 9.402, 25.185], [-7.469, 12.261, 25.185]]}, "structure_relaxed_by_DFT": {"cell_angstrom": [[0.0, 11.435, 0.0], [-9.903, -5.718, 0.0], [0.0, 0.0, 30.685]], "elements": ["V", "V", "V", "V", "V", "V", "V", "V", "V", "Si", "Si", "Si", "V", "V", "V", "V", "V", "V", "V", "V", "V", "Si", "Si", "Si", "V", "V", "V", "V", "V", "V", "V", "V", "V", "Si", "Si", "Si", "V", "V", "V", "V", "V", "V", "V", "V", "V", "Si", "Si", "Si", "V", "V", "V", "V", "V", "V", "V", "V", "V", "Si", "Si", "Si", "V", "V", "V", "V", "V", "V", "V", "V", "V", "Si", "Si", "Si", "V", "V", "V", "V", "V", "V", "V", "V", "V", "Si", "Si", "Si", "V", "V", "V", "V", "V", "V", "V", "V", "V", "Si", "Si", "Si", "La", "La", "La", "La", "La", "La", "La", "La", "La", "La", "La", "La", "La", "La", "La", "La", "La", "La", "La", "La", "La", "La", "La", "La", "La", "La", "La", "La", "La", "La", "La", "La"], "positions_angstrom": [[-2.617, 8.008, 15.236], [-6.228, 2.367, 15.413], [-9.299, -3.268, 15.345], [-4.825, -1.79, 15.305], [-7.995, 4.242, 15.456], [-1.599, 3.982, 15.382], [-2.386, -0.654, 15.29], [-5.628, 4.932, 15.415], [-8.912, -0.592, 15.249], [-6.56, -0.009, 14.535], [-9.906, 5.762, 14.617], [-3.311, 5.66, 14.547], [-0.88, 9.043, 14.109], [-4.21, 3.267, 14.098], [-7.474, -2.418, 14.136], [-8.247, 1.968, 14.077], [-1.685, 1.99, 14.163], [-4.949, 7.654, 14.131], [-0.752, 6.163, 14.147], [-4.08, 0.439, 14.087], [-7.365, 6.171, 14.075], [-3.305, 9.516, 13.297], [-6.602, 3.812, 13.342], [-9.925, -1.904, 13.331], [-5.766, -1.48, 12.697], [-9.085, 4.272, 12.738], [-2.462, 4.243, 12.698], [-1.684, 0.023, 12.728], [-4.981, 5.731, 12.709], [-8.288, -0.005, 12.704], [-2.43, 7.147, 12.712], [-5.749, 1.453, 12.702], [-9.069, -4.255, 12.715], [-9.9, 1.909, 12.054], [-3.297, 1.904, 12.048], [-6.608, 7.623, 12.043], [-4.135, -0.456, 11.391], [-7.453, 5.257, 11.402], [-0.837, 5.26, 11.391], [-1.623, 9.527, 11.391], [-4.928, 3.815, 11.396], [-8.232, -1.902, 11.388], [-4.143, 8.071, 11.382], [-7.436, 2.362, 11.402], [-0.834, 2.363, 11.388], [-6.599, 0.0, 10.696], [-0.004, -0.0, 10.704], [-3.301, 5.715, 10.697], [-9.078, 0.476, 10.025], [-2.476, 0.476, 10.025], [-5.777, 6.194, 10.025], [-1.65, 7.624, 10.025], [-4.952, 1.906, 10.025], [-8.253, -3.812, 10.025], [-9.078, 3.335, 10.025], [-2.476, 3.335, 10.025], [-5.777, -2.382, 10.025], [-3.301, -1.906, 9.377], [-6.602, 3.812, 9.377], [-0.0, 3.812, 9.377], [-4.148, 7.191, 8.697], [-7.45, 1.474, 8.697], [-0.848, 1.474, 8.697], [-4.902, -0.002, 8.696], [-8.204, 5.715, 8.696], [-1.602, 5.715, 8.696], [-0.852, 9.965, 8.696], [-4.154, 4.247, 8.696], [-7.455, -1.47, 8.696], [0.0, 7.624, 8.047], [-3.301, 1.906, 8.047], [-6.602, -3.812, 8.047], [-2.395, 8.101, 7.311], [-5.696, 2.384, 7.311], [-8.997, -3.334, 7.311], [-4.992, -1.976, 7.311], [-8.293, 3.741, 7.311], [-1.69, 3.741, 7.311], [-2.518, -0.406, 7.31], [-5.819, 5.311, 7.31], [-9.12, -0.406, 7.31], [-6.602, 0.0, 6.842], [-0.0, 0.0, 6.842], [-3.302, 5.718, 6.842], [-0.715, 9.152, 6.089], [-4.016, 3.434, 6.089], [-7.317, -2.283, 6.089], [-8.223, 1.762, 6.089], [-1.621, 1.762, 6.089], [-4.922, 7.479, 6.089], [-0.966, 6.241, 6.088], [-4.267, 0.524, 6.088], [-7.568, 6.241, 6.088], [-3.302, -1.906, 5.5], [-6.603, 3.812, 5.5], [-0.001, 3.812, 5.5], [-12.793, 3.63, 17.942], [-6.672, 10.844, 17.475], [-6.909, 7.31, 16.991], [-10.529, 6.648, 17.494], [-13.841, 7.662, 16.957], [-10.172, 10.592, 17.832], [-13.494, 0.379, 17.562], [-9.486, 2.572, 16.919], [-11.025, 1.499, 20.234], [-15.17, 2.196, 20.149], [-6.45, 4.157, 18.8], [-9.87, 5.088, 20.357], [-13.568, 5.921, 20.288], [-8.689, 8.721, 20.252], [-12.493, 9.264, 19.97], [-7.391, 12.325, 20.358], [-12.384, 3.691, 22.653], [-6.195, 10.123, 22.653], [-7.432, 6.55, 22.653], [-11.146, 7.265, 22.653], [-14.86, 7.979, 22.653], [-9.908, 10.838, 22.653], [-13.622, 0.118, 22.653], [-8.67, 2.976, 22.653], [-11.146, 1.547, 25.268], [-14.86, 2.262, 25.268], [-6.194, 4.406, 25.268], [-9.908, 5.12, 25.268], [-13.622, 5.835, 25.268], [-8.67, 8.694, 25.268], [-12.384, 9.409, 25.268], [-7.432, 12.268, 25.268]]}, "work_of_adhesion_is_capped": "The calculated work to part is larger than the metal's own work of cohesion, so the work of adhesion is the latter. The work to part is the interface's, and a margin of under about 0.1 J/m² doesn't settle which would break first.", "notes_on_the_results": {"warnings": ["The first layer's atoms have moved sideways against one another by 0.8 Å in rms, so that layer has turned or rearranged under the rest of the film, and the results are for that structure. In PET-MAD this placing takes 2.36 J/m² to part, against a median of 2.35 for all 16."]}, "run_times": ["search of a film's placings with PET-MAD (128 atoms): 97 s on 16 vCPUs (AMD EPYC).", "r²SCAN+rVV10 relaxation of a slab, 5 runs (32 to 128 atoms): 56 to 1,107 s each on 16 vCPUs (AMD EPYC, Intel Xeon)."]}